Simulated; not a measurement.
{"formula": "Sc2MgMo", "space_group": "Pmmm", "property": "magnetic ground state among collinear orders", "method": {"name": "r²SCAN", "program": "dft", "known_error": "On metals with no moment on V to Ni or in an f shell in our tests, it told rightly whether a magnet has a net moment or is an antiferromagnet in 4 of 7, gave moments to 7 of 18 that have no magnetic order, and made weak magnets' moments several times too large. Its competing phases and elements may have used any of our builds. Put on one zero, their energies agreed within 0.13 meV per atom in nine of ten, but about one magnetic run in fifty ended in another state."}, "notes": ["The moments are spins alone, and a site's is that within a sphere whose radius is about 0.4 of its atom's shortest bond.", "r²SCAN can give a metal moments that are too large, or that the real one lacks, and can choose the wrong order."], "caution": "Some of these results are doubtful; see the notes after them.", "structure": {"cell": {"a": 3.32, "b": 3.389, "c": 7.554}, "sites": [["Sc", "2q", 0, 0, 0.291], ["Mg", "1f", 0.5, 0.5, 0], ["Mo", "1h", 0.5, 0.5, 0.5]], "relaxed_in": "r²SCAN", "starting_structure": "a calculated one from the Alexandria database"}, "values": {"magnetic_order": "antiferromagnetic", "kind_of_order_is_decided_in_this_method": true, "net_moment_μB_per_formula_unit": 0.0, "site_moments_μB": {"Mo": [0.6, -0.6]}, "list_of_orders": [{"order": "the ground state's order (spins opposed in all of the Mo–Mo pairs at 3.47 Å and none at 7.53 Å)", "energy_meV_per_magnetic_atom": -1.5}, {"order": "parallel spins (0.2 μB on Mo)", "energy_meV_per_magnetic_atom": 0}, {"order": "spins opposed in none of the Mo–Mo pairs at 3.47 Å and all at 7.53 Å (0.3 μB on Mo)", "energy_meV_per_magnetic_atom": 1.8}, {"order": "spins opposed in all of the Mo–Mo pairs at 3.47 Å and all at 7.53 Å", "energy_meV_per_magnetic_atom": 3.4}]}, "ground_state": {"method": "r²SCAN", "program": "dft", "energy_above_hull_meV_per_atom": 114}, "notes_on_the_results": {"notes": ["By their coarse meshes of k-points, the list's energies can be several meV off.", "The crystal's structure is within 0.1 Å of space group P4/mmm.", "Spins are parallel out to 3.32 Å, and opposed in all of the Mo–Mo pairs at 3.39 Å and in all at 4.74 Å. The spins form alternating (010) layers, 3.4 Å apart.", "This is the lowest state found from ten collinear starts. The list's distances and energies, per Mo, are from rougher runs with fewer k-points, on the structure relaxed from parallel spins. With the two compared states relaxed and with the full k-points, this state lies 18.0 meV per Mo below parallel spins. The list leaves out further states, from +6.0 up.", "This order ends lower than in the list, after a relaxation that strains the crystal by up to 2.6%."]}}